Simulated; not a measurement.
{"material": "Cr(110) on MgWO₄(−111) (wolframite structure)", "family": "metal films on oxides and halides", "design": {"metal": "Cr(110)", "substrate": "MgWO4(-111)"}, "interface": "Cr(110) on MgWO₄(−111) (wolframite structure)", "metal_structure": "bcc", "model": "A clean film on a clean face, at 0 K. It is strained to a common cell with at least six of its atoms to a layer, and never to a smaller one or a multiple of that, even where the two lattices match, so it usually meets the face at many different sites. The work of adhesion is the work to part them, or twice the metal's surface energy if that is less. The contact angle follows from it by the Young–Dupré equation.", "method": "r²SCAN+rVV10 with PAW at 450 eV, in our DFT code. The learned potential PET-MAD searched for the face's reconstruction and the film's placing, and DFT relaxed the lowest that it found, with the ceramic's lower half held and the film's outer layers rigid. There is no dipole correction. Each material's crystal and surface energy, and an insulator's band edges, were calculated once beforehand, and aren't among this design's timed runs.", "check_against_measurements": {"summary": "The work of adhesion was compared with published wetting, mostly read at second hand (Harding 1970, Ogino 1973, Li 1992, Gladkikh 2015, and others). Nearly all is of liquid drops, whose works were divided by 0.78, the median ratio of the liquids' measured tensions to the calculated surface energies. On 46 pairs, changes were 0.73 J/m² off, against 0.84 for predicting none, but changes of substrate alone were no better than predicting none, and Fe, Co and Ni on silica came out about 1 J/m² too low. So the least change is supported only for a change of metal. A single contact angle, fitted to all pairs, does better, at 0.60. Pairs that reacted in the laboratory were left out, though some are allowed here, such as Ti on MgO. The angle was not scored, and the height and the barrier are unchecked. Three pairs that were found later, on Y₂O₃ and BaTiO₃, were missed by 0.4 to 0.6 J/m², and leave those figures nearly as they are. Only 16 of the listed crystals were compared, so the rest are unchecked, as are films of Sb, Bi and compounds.", "properties": {"work of adhesion": {"bar": "missed, with an error in a change of 0.73 J/m² where at most 0.45 was allowed, and 73% of signs right where 80% were needed", "least_change_taken_as_resolved": "0.8 J/m²"}}, "failed": {"a work of adhesion's change between two substrates": "an error in a change of 0.68 J/m², against a bar of 0.45 and 0.60 for predicting no change"}}, "warnings": ["A barrier below about 1 eV may be no barrier at all, since r²SCAN's Fermi level stops near its own conduction edge, which lies up to 0.8 eV below HSE06's.", "This method makes chromium far too magnetic, with 2.4 to 2.8 μB inside test films and a lattice constant of 2.945 Å in our DFT code, and 2.7 μB and 2.950 Å for the crystal in VASP, against a measured 0.62 μB and 2.884 Å (as quoted by Harris-Lee et al. 2021, arXiv:2103.02532). Held nonmagnetic, in cells of other strains, its surface energy was a quarter higher, and its work to part about 0.1 J/m² higher on three oxides and 1.0 higher on one nitride. So its values needn't be real chromium's.", "The pair was screened for reactions by a potential with no spin, which can miss this metal's.", "There is no Hubbard U, and no spin unless the metal is a magnet, so electrons that pass to the oxide's cations are poorly described."], "work_of_adhesion_J_per_m2": 1.73, "work_to_part_J_per_m2": 1.73, "work_to_part_before_sides_relax_J_per_m2": 4.69, "work_to_part_by_PET_MAD_J_per_m2": 1.88, "given_back_as_sides_relax_J_per_m2": {"film": 0.11, "ceramic": 2.85}, "contact_angle_degrees": 117, "metal_surface_energy_J_per_m2": 3.13, "ceramic_surface_energy_mean_of_both_faces_J_per_m2": 1.1, "first_layer_above_highest_ceramic_atom_angstrom": 1.33, "first_layer_to_nearest_ceramic_atom": {"Cr–O": {"least_angstrom": 1.97, "mean_angstrom": 2.1, "film_atoms": 14, "film_atoms_near_the_least": 14, "near_means_within_angstrom": 0.35}, "Cr–Mg": {"least_angstrom": 2.62, "mean_angstrom": 3.33, "film_atoms": 14, "film_atoms_near_the_least": 2, "near_means_within_angstrom": 0.35}, "Cr–W": {"least_angstrom": 2.52, "mean_angstrom": 3.09, "film_atoms": 14, "film_atoms_near_the_least": 4, "near_means_within_angstrom": 0.35}}, "in_the_top_angstrom_of_a_cell_of_the_bare_face": "5 O and 1 Mg", "area_angstrom2": 89.1, "film_principal_strains": [0.0615, -0.0222], "angle_as_laid_between_film_shortest_in_plane_bond_and_face_shortest_repeat_degrees": 21.2, "k_mesh": [4, 2, 1], "electron_barrier_with_HSE06_edges_eV": 0.73, "ceramic_HSE06_gap_on_its_mesh_eV": 4.88, "barrier_range_over_the_middle_atoms_eV": 0.76, "barrier_definition": "The bulk's HSE06 conduction edge, lined up on the electrostatic potential at the slab's middle atoms, less the slab's r²SCAN+rVV10 Fermi level. The range is the span of those atoms' line-ups. That span is between single sites of a thin, relaxed slab, and isn't the mean's error. In 173 test designs the innermost atoms alone moved the mean by at most about 0.25 eV.", "bulk_HSE06_and_r2SCAN_edges_seconds_on_16_CPUs": 31, "crystals": ["MgWO₄ is indexed in P2/c, with a = 4.668 Å, b = 5.663 Å, c = 4.911 Å, β = 90.5°, as DFT relaxed it. It started from the Crystallography Open Database's entry 9013903, which PET-MAD relaxed first."], "structure_relaxed_by_PET_MAD": {"cell_angstrom": [[3.202, 6.604, 0.0], [-10.294, 6.604, 0.0], [0.0, 0.0, 26.293]], "elements": ["O", "O", "O", "O", "O", "O", "Mg", "Mg", "W", "W", "O", "O", "O", "O", "W", "W", "Mg", "Mg", "O", "O", "O", "O", "O", "O", "O", "O", "O", "O", "O", "O", "Mg", "Mg", "W", "W", "O", "O", "O", "O", "W", "W", "Mg", "Mg", "O", "O", "O", "O", "O", "O", "O", "O", "O", "O", "O", "O", "Mg", "Mg", "W", "W", "O", "O", "O", "O", "W", "W", "Mg", "Mg", "O", "O", "O", "O", "O", "O", "Cr", "Cr", "Cr", "Cr", "Cr", "Cr", "Cr", "Cr", "Cr", "Cr", "Cr", "Cr", "Cr", "Cr", "Cr", "Cr", "Cr", "Cr", "Cr", "Cr", "Cr", "Cr", "Cr", "Cr", "Cr", "Cr", "Cr", "Cr", "Cr", "Cr", "Cr", "Cr", "Cr", "Cr", "Cr", "Cr", "Cr", "Cr", "Cr", "Cr", "Cr", "Cr", "Cr", "Cr", "Cr", "Cr", "Cr", "Cr", "Cr", "Cr", "Cr", "Cr", "Cr", "Cr", "Cr", "Cr"], "positions_angstrom": [[2.415, 5.964, 5.558], [-4.333, 5.964, 5.558], [-1.776, 5.843, 5.5], [-8.524, 5.843, 5.5], [0.634, 7.992, 5.835], [-6.114, 7.992, 5.835], [-1.298, 7.885, 6.33], [-8.046, 7.885, 6.33], [-2.814, 4.795, 6.505], [-6.359, 11.399, 6.505], [0.258, 1.796, 6.384], [-3.288, 8.4, 6.384], [-4.17, 3.505, 6.311], [-7.716, 10.109, 6.311], [2.001, 7.306, 6.677], [-4.747, 7.306, 6.677], [0.606, 3.83, 6.902], [-2.939, 10.434, 6.902], [-1.468, 3.82, 7.237], [-5.014, 10.424, 7.237], [0.734, 5.784, 7.54], [-6.013, 5.784, 7.54], [-3.259, 5.909, 7.842], [-6.805, 12.513, 7.842], [-1.02, 7.702, 8.379], [-7.768, 7.702, 8.379], [-1.533, 1.204, 8.526], [-5.078, 7.808, 8.526], [0.784, 3.157, 8.833], [-2.762, 9.761, 8.833], [-1.23, 3.1, 9.286], [-4.776, 9.704, 9.286], [0.371, 6.345, 9.321], [-6.377, 6.345, 9.321], [-3.245, 3.527, 9.45], [-6.79, 10.131, 9.45], [-0.989, 5.211, 9.581], [-7.736, 5.211, 9.581], [-1.387, 8.989, 9.704], [-8.135, 8.989, 9.704], [-3.0, 5.601, 9.834], [-6.546, 12.205, 9.834], [1.702, 5.609, 10.273], [-5.045, 5.609, 10.273], [-2.721, 7.491, 10.55], [-9.469, 7.491, 10.55], [-0.071, 7.669, 10.637], [-6.818, 7.668, 10.637], [-0.974, 2.772, 11.296], [-4.52, 9.376, 11.296], [-1.823, 9.567, 11.514], [-8.571, 9.567, 11.514], [-2.859, 4.992, 11.776], [-6.404, 11.596, 11.776], [1.907, 4.931, 12.197], [-4.841, 4.931, 12.197], [0.229, 1.677, 12.13], [-3.317, 8.281, 12.13], [-0.035, 5.381, 12.691], [-6.783, 5.381, 12.691], [2.193, 7.05, 12.818], [-4.555, 7.05, 12.818], [-1.67, 4.359, 13.004], [-5.215, 10.963, 13.004], [0.132, 7.412, 12.547], [-6.616, 7.412, 12.547], [-1.841, 7.611, 13.487], [-8.589, 7.611, 13.487], [-2.887, 2.734, 13.603], [-6.433, 9.338, 13.603], [-0.213, 2.99, 13.623], [-3.758, 9.594, 13.623], [-3.057, 11.745, 14.785], [-7.173, 7.974, 15.006], [-7.313, 10.66, 14.868], [-11.859, 9.6, 15.096], [-8.266, 13.283, 14.873], [-12.476, 12.531, 14.882], [-2.663, 8.735, 15.024], [-3.768, 4.056, 14.868], [-4.72, 6.679, 14.873], [-5.111, 9.6, 15.096], [-9.411, 8.735, 15.024], [-5.728, 12.531, 14.882], [-9.805, 11.745, 14.785], [-10.719, 14.578, 15.006], [-4.28, 5.455, 16.795], [-4.866, 8.224, 16.842], [-5.385, 11.121, 16.822], [-9.676, 10.214, 16.8], [-9.199, 7.367, 16.86], [-10.311, 13.025, 16.763], [-10.841, 15.849, 16.846], [-2.928, 10.214, 16.8], [-6.765, 6.421, 16.763], [-7.295, 9.245, 16.846], [-8.412, 14.828, 16.842], [-7.826, 12.059, 16.795], [-12.133, 11.121, 16.822], [-2.451, 7.367, 16.86], [-3.256, 11.592, 18.71], [-7.014, 7.818, 18.71], [-7.57, 10.648, 18.71], [-11.883, 9.705, 18.71], [-8.125, 13.478, 18.71], [-12.438, 12.535, 18.71], [-2.701, 8.761, 18.71], [-4.024, 4.044, 18.71], [-4.579, 6.874, 18.71], [-5.135, 9.705, 18.71], [-9.448, 8.761, 18.71], [-5.691, 12.535, 18.71], [-10.004, 11.592, 18.71], [-10.56, 14.422, 18.71], [-4.302, 5.459, 20.793], [-4.857, 8.29, 20.793], [-5.413, 11.12, 20.793], [-9.726, 10.176, 20.793], [-9.17, 7.346, 20.793], [-10.282, 13.007, 20.793], [-10.838, 15.837, 20.793], [-2.978, 10.176, 20.793], [-6.736, 6.403, 20.793], [-7.292, 9.233, 20.793], [-8.403, 14.894, 20.793], [-7.847, 12.063, 20.793], [-12.161, 11.12, 20.793], [-2.423, 7.346, 20.793]]}, "structure_relaxed_by_DFT": {"cell_angstrom": [[3.202, 6.604, 0.0], [-10.294, 6.604, 0.0], [0.0, 0.0, 26.293]], "elements": ["O", "O", "O", "O", "O", "O", "Mg", "Mg", "W", "W", "O", "O", "O", "O", "W", "W", "Mg", "Mg", "O", "O", "O", "O", "O", "O", "O", "O", "O", "O", "O", "O", "Mg", "Mg", "W", "W", "O", "O", "O", "O", "W", "W", "Mg", "Mg", "O", "O", "O", "O", "O", "O", "O", "O", "O", "O", "O", "O", "Mg", "Mg", "W", "W", "O", "O", "O", "O", "W", "W", "Mg", "Mg", "O", "O", "O", "O", "O", "O", "Cr", "Cr", "Cr", "Cr", "Cr", "Cr", "Cr", "Cr", "Cr", "Cr", "Cr", "Cr", "Cr", "Cr", "Cr", "Cr", "Cr", "Cr", "Cr", "Cr", "Cr", "Cr", "Cr", "Cr", "Cr", "Cr", "Cr", "Cr", "Cr", "Cr", "Cr", "Cr", "Cr", "Cr", "Cr", "Cr", "Cr", "Cr", "Cr", "Cr", "Cr", "Cr", "Cr", "Cr", "Cr", "Cr", "Cr", "Cr", "Cr", "Cr", "Cr", "Cr", "Cr", "Cr", "Cr", "Cr"], "positions_angstrom": [[2.415, 5.964, 5.558], [-4.333, 5.964, 5.558], [-1.776, 5.843, 5.5], [-8.524, 5.843, 5.5], [0.634, 7.992, 5.835], [-6.114, 7.992, 5.835], [-1.298, 7.885, 6.33], [-8.046, 7.885, 6.33], [-2.814, 4.795, 6.505], [-6.359, 11.399, 6.505], [0.258, 1.796, 6.384], [-3.288, 8.4, 6.384], [-4.17, 3.505, 6.311], [-7.716, 10.109, 6.311], [2.001, 7.306, 6.677], [-4.747, 7.306, 6.677], [0.606, 3.83, 6.902], [-2.939, 10.434, 6.902], [-1.468, 3.82, 7.237], [-5.014, 10.424, 7.237], [0.734, 5.784, 7.54], [-6.013, 5.784, 7.54], [-3.259, 5.909, 7.842], [-6.805, 12.513, 7.842], [-1.02, 7.702, 8.379], [-7.768, 7.702, 8.379], [-1.533, 1.204, 8.526], [-5.078, 7.808, 8.526], [0.784, 3.157, 8.833], [-2.762, 9.761, 8.833], [-1.23, 3.1, 9.286], [-4.776, 9.704, 9.286], [0.371, 6.345, 9.321], [-6.377, 6.345, 9.321], [-3.245, 3.527, 9.45], [-6.79, 10.131, 9.45], [-0.989, 5.211, 9.581], [-7.736, 5.211, 9.581], [-1.396, 8.982, 9.71], [-8.144, 8.982, 9.71], [-2.998, 5.599, 9.871], [-6.543, 12.203, 9.871], [1.699, 5.602, 10.263], [-5.049, 5.602, 10.263], [-2.636, 7.47, 10.543], [-9.384, 7.47, 10.543], [-0.013, 7.668, 10.627], [-6.761, 7.668, 10.627], [-0.944, 2.747, 11.245], [-4.49, 9.351, 11.245], [-1.77, 9.553, 11.527], [-8.517, 9.553, 11.527], [-2.903, 4.977, 11.813], [-6.448, 11.581, 11.813], [1.894, 4.969, 12.212], [-4.854, 4.969, 12.212], [0.228, 1.714, 12.111], [-3.317, 8.318, 12.111], [-0.051, 5.369, 12.714], [-6.799, 5.369, 12.714], [2.17, 7.044, 12.858], [-4.578, 7.044, 12.858], [-1.665, 4.391, 13.025], [-5.211, 10.995, 13.025], [0.133, 7.464, 12.552], [-6.615, 7.464, 12.552], [-1.819, 7.652, 13.601], [-8.567, 7.652, 13.601], [-2.903, 2.793, 13.693], [-6.449, 9.397, 13.693], [-0.321, 2.952, 13.69], [-3.867, 9.556, 13.69], [-3.179, 11.699, 14.949], [-7.098, 7.989, 15.07], [-7.517, 10.697, 15.008], [-11.902, 9.716, 15.193], [-8.259, 13.494, 14.933], [-12.452, 12.607, 14.914], [-2.686, 8.846, 15.091], [-3.971, 4.093, 15.008], [-4.714, 6.89, 14.933], [-5.154, 9.716, 15.193], [-9.434, 8.846, 15.091], [-5.704, 12.607, 14.914], [-9.927, 11.699, 14.949], [-10.644, 14.593, 15.07], [-4.3, 5.52, 17.081], [-4.868, 8.325, 17.121], [-5.407, 11.183, 17.11], [-9.732, 10.256, 17.11], [-9.171, 7.399, 17.12], [-10.286, 13.071, 17.085], [-10.848, 15.904, 17.142], [-2.984, 10.256, 17.11], [-6.74, 6.467, 17.085], [-7.302, 9.3, 17.142], [-8.413, 14.929, 17.121], [-7.845, 12.124, 17.081], [-12.154, 11.183, 17.11], [-2.423, 7.399, 17.12], [-3.262, 11.65, 19.178], [-7.019, 7.876, 19.178], [-7.575, 10.706, 19.178], [-11.888, 9.763, 19.178], [-8.13, 13.536, 19.178], [-12.444, 12.593, 19.178], [-2.706, 8.819, 19.178], [-4.029, 4.102, 19.178], [-4.585, 6.932, 19.178], [-5.14, 9.763, 19.178], [-9.454, 8.819, 19.178], [-5.696, 12.593, 19.178], [-10.009, 11.649, 19.178], [-10.565, 14.48, 19.178], [-4.307, 5.517, 21.261], [-4.862, 8.348, 21.261], [-5.418, 11.178, 21.261], [-9.732, 10.234, 21.261], [-9.176, 7.404, 21.261], [-10.287, 13.065, 21.261], [-10.843, 15.895, 21.261], [-2.984, 10.234, 21.261], [-6.741, 6.461, 21.261], [-7.297, 9.291, 21.261], [-8.408, 14.951, 21.261], [-7.853, 12.121, 21.261], [-12.166, 11.178, 21.261], [-2.428, 7.404, 21.261]]}, "run_times": ["search of a film's placings with PET-MAD (128 atoms): 144 s on 16 vCPUs (AMD EPYC).", "r²SCAN+rVV10 relaxation of a slab in our DFT code (128 atoms): 742 s on 60 vCPUs (AMD EPYC).", "r²SCAN+rVV10 relaxation of a slab in our DFT code, 5 runs (56 to 72 atoms): 33 to 805 s each on 16 vCPUs (AMD EPYC, Intel Xeon).", "r²SCAN+rVV10 levels of a slab in our DFT code (128 atoms): 146 s on 60 vCPUs (AMD EPYC)."]}